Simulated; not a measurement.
{"fragment": "TaBr", "formula": "TaBr", "covered_by": "Si*, 24 in the cell, or 15.7 a nm²", "face": "TaSi₂(10-12)", "about": "Part of a network of reactions for the thermal atomic layer deposition of TaSi2 on itself. The slab was cut from the crystal at rev-vdW-DF2's lattice (a = 4.800, c = 6.586 Å), and is 7.6 Å thick, with its lowest 52% of atoms held and Si outermost. In rev-vdW-DF2 it had the lowest surface energy of 24 endings of 6 low-index faces that aren't polar, each in its smallest cell, at chemical potentials midway between those of the film's equilibria with its two neighbouring solids. In rev-vdW-DF2's tests of this slab with Cl, CO and an adatom, a finer k-mesh than the energies' moved an energy of adsorption by up to 0.009 eV (0.6%), a wider cell (where the site was the same) by 0.01 eV (0.7%), and more held layers by 0.06 eV (3.8%), where the percentages are of those energies' mean size.", "method": "Plane-wave PAW DFT in our DFT code. rev-vdW-DF2 made the structures and vibrations, from starts that learned potentials proposed, and r²SCAN+rVV10, optB88-vdW and RPBE are single points on those structures. optB88-vdW is close kin to rev-vdW-DF2, so their agreement shows little. RPBE has no dispersion, so it binds large fragments too weakly, to the slab and to each other. A star marks what is adsorbed. Energies are electronic, with no zero-point energy unless they say so. PET-MAD ran with D3 dispersion. The slab is Ta27Si60, with its lowest 45 atoms held, in a cell of 1.53 nm² by 25 Å, with a dipole correction. Its k-mesh is 2×2 shifted for structures and 3×3 shifted for energies, which are extrapolated from a Gaussian smearing of 0.2 eV. Each energy had a search for lower electronic states. rev-vdW-DF2's also tested for a magnet, and the other methods have spin only where it found one. In a bond or a structure the slab's atoms are marked (s) and the layer's (l), and z is from the slab's highest atom under the layer alone. Atoms count as bonded within 1.22 times the sum of their covalent radii plus 0.1 Å, and hollows of different stacking aren't told apart. Wavenumbers are with the slab held still, so by the reduced mass the stretch of a bond to one of its atoms is too low, by up to about half where that atom is much the lighter. The layer is held still too, so the stretch of a heavy atom's bond to one of its light atoms can be several times too low. The layer serves as the surface. Its atoms stay near their places in the lowest arrangement found in which all touch the slab, and none of the slab's moves by over about 1.8 Å. Each energy is taken against that layer alone. Whatever the equation names is added to the whole layer. Whether such a layer would form, or last at a process's temperature, isn't tested here.", "the_layer_alone_in_rev-vdW-DF2": {"copies_by_their_bonds": {"Si to 1 Si": 7, "Si to 1 Si and 1 Ta": 4, "Si to 2 Si and 1 Ta": 4, "Si to 3 Si and 1 Ta": 3, "no bond to the slab": 2, "Si to 1 Si and 2 Ta": 2, "Si to 3 Si and 2 Ta": 1, "Si to 2 Si and 2 Ta": 1}, "contacts_of_bonding_length_between_copies": {"Si–Si": 36}, "it_rebuilds_the_face": "It moves atoms of the slab by up to about 1.6 Å."}, "known_errors": ["Against 9 binding energies of H, O and small molecules on Ru, Rh and Ir, derived from measurements, the mean absolute error was 0.33 eV (29% of the mean size) in rev-vdW-DF2, 0.49 (43%) in r²SCAN+rVV10, 0.33 (29%) in optB88-vdW and 0.29 (25%) in RPBE. In rev-vdW-DF2, all of them were too strong. RPBE's error is mostly that of NH₃ and two alkanes, which it binds too weakly or not at all. In rev-vdW-DF2, 7 differences between them of over 0.2 eV (0.61 on average) were 25% off, and 100% had the right sign. So rev-vdW-DF2 missed our pass mark (0.2 eV and 25%, with differences under 50% off and 85% right in sign). Trends between faces are barely tested. No measured case had a halogen, a precursor or a large ligand, or was on Mo or a compound.", "In all 26 whole reactions that were checked against tabulated enthalpies (of metal halides, carbonyls and RuO₄), all four methods put the way from the gaseous precursor to the film too far uphill, by a mean 1.6 to 1.9 eV a molecule (47% to 57% of the mean size). Their spread doesn't show this error, and how it's shared among the steps is unknown.", "That check is of clean faces. Among spectators only two values were checked, water's binding among O on Ru and CO's barrier to burning among O on Rh (with 0.44 of a layer, against the measured 0.5), and the mean absolute error was 0.18 eV (20% of the mean size) in rev-vdW-DF2, 0.33 (37%) in r²SCAN+rVV10, 0.18 (21%) in optB88-vdW and 0.27 (30%) in RPBE. These are too few for a pass.", "A lower arrangement may exist. A fragment that is no step's reactant has seldom had such a start.", "Of 161 random states and tops on covered faces, a search twice as long from another seed found one lower by over 0.1 eV for 29 (18%), by 1.12 eV at most, and only a higher one for 25. It found one for 1 of the 2 that had none.", "In 14 random cases with no spin in the narrower cells, VASP's r²SCAN+rVV10 gave the saddles' heights over their two ends within 0.008 eV of this program's on average (1.0% of their mean size), and 0.04 eV at worst."], "search": "The learned potential PET-MAD relaxed 40 starts, and then 16 changes to the lowest. Another learned potential relaxed the lowest again, with more starts. DFT relaxed 2 of the proposed structures.", "reaction": "Ta(solid) + HBr(g) → TaBr* + 0.5 H2(g)", "its_energy_eV": {"covered": {"rev-vdW-DF2": -2.43, "r²SCAN+rVV10": -2.68, "optB88-vdW": -2.47, "RPBE": -2.04, "range": "0.64 eV, 27% of their mean size (0.25 eV without RPBE)", "signs": "agree"}, "clean": {"rev-vdW-DF2": -1.74, "r²SCAN+rVV10": -1.97, "optB88-vdW": -1.77, "RPBE": -1.67}}, "rise_from_the_clean_face_eV": {"rev-vdW-DF2": -0.69, "r²SCAN+rVV10": -0.72, "optB88-vdW": -0.7, "RPBE": -0.37, "range": "0.35 eV, 56% of their mean size (0.03 eV without RPBE)", "signs": "agree"}, "in_rev-vdW-DF2": {"bonded": "Ta to 7 Si and 1 Ta", "bonded_on_the_clean_face": "Ta to 5 Si and 2 Ta", "bonds_to_the_slab_Å": {"Ta1–Si(l)": [2.51, 2.57, 2.57, 2.66, 2.72], "Ta1–Si(s)": [2.63, 2.84], "Ta1–Ta(s)": [3.27]}, "own_bonds_Å": {"Ta1–Br2": 2.51}, "bader_charge_e": 0.53, "bader_charges_e": {"Ta1": 1.05, "Br2": -0.52}, "work_function_eV": {"the_layer_alone": 4.69, "with_it": 4.81}, "wavenumbers_cm-1": "36 63 100 145 164 217", "structure_Å": "Ta1 0.00 0.00 1.29; Br2 -0.76 0.95 3.48; Ta(s) -0.58 -1.21 -1.69; Si(s) 0.47 1.18 -1.02; Si(s) 1.66 -1.61 -0.37; Si(l) -1.06 -2.29 0.81; Si(l) 1.44 -1.85 2.20; Si(l) -2.22 0.20 0.01; Si(l) 2.44 0.84 0.62; Si(l) -1.02 2.38 0.46"}, "doubts": ["Some of these results are doubtful; see the notes after them."], "notes_on_the_results": {"doubts": ["The layer itself may not last. In rev-vdW-DF2 a structure of it in which a copy rose out of contact with the slab lay 0.34 eV lower, and was set aside."]}, "run_times": ["a search for a fragment's layers with the learned potential PET-MAD (120 atoms): 3,167 s on 16 vCPUs (AMD EPYC).", "anneals by molecular dynamics, and relaxations with a learned potential, and not DFT (111 atoms): 125 s on one shared H100.", "relaxations with a learned potential, and not DFT, 2 runs (111 to 113 atoms): 2 to 10 s each on one shared H100.", "rev-vdW-DF2 relaxation of a slab in our DFT code, 7 runs (111 to 113 atoms): 98 to 381 s each on 16 vCPUs (AMD EPYC, Intel Xeon).", "rev-vdW-DF2 single point on a slab in our DFT code, with a search for lower electronic states, 4 runs (111 to 113 atoms): 102 to 619 s each on 16 vCPUs (AMD EPYC, Intel Xeon).", "a search for a fragment's poses with the learned potential PET-MAD (113 atoms): 388 s on 16 vCPUs (Intel Xeon).", "r²SCAN+rVV10 single point on a slab in our DFT code, with a search for lower electronic states, 2 runs (111 to 113 atoms): 173 to 198 s each on 16 vCPUs (AMD EPYC).", "optB88-vdW single point on a slab in our DFT code, with a search for lower electronic states, 2 runs (111 to 113 atoms): 78 to 97 s each on 16 vCPUs (AMD EPYC).", "RPBE single point on a slab in our DFT code, with a search for lower electronic states, 2 runs (111 to 113 atoms): 93 to 96 s each on 16 vCPUs (AMD EPYC, Intel Xeon).", "rev-vdW-DF2 force constants of an adsorbate by finite differences in our DFT code (113 atoms): 632 s on 16 vCPUs (Intel Xeon)."]}